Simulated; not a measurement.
{"formula": "GdRh2", "space_group": "Fd-3m", "property": "surface energy and work function", "of": {"face": "(3 1 1)", "termination": "half a plane of Rh, with Gd at 0.85 Å beneath it as cut"}, "method": {"name": "r²SCAN on a slab", "program": "dft", "known_error": "In our r²SCAN tests on four faces of Fe and Ni, work functions were 0.25 to 1.0 eV too low, and Fe's mean surface energy matched measurement; other magnets' are untested."}, "notes": ["The slab was started in the crystal's magnetic order, and no other was tried at the face.", "The surface stress is rough: in our test on one face of a metal, it went from 0.8 to 1.9 N/m with the mesh and the thickness.", "The moments are sizes, for each element's outermost atoms, however deep those lie. Each is within a sphere whose radius is about 0.4 of its atom's shortest bond, so a change in that bond at the face changes the value by that alone.", "The cut leaves half of one plane on each side, and a face that ends in a whole plane can have very different values.", "The cut breaks 32.0 Gd–Rh (3.12 Å), 14.9 Rh–Rh (2.66 Å) and 6.4 Gd–Gd (3.26 Å) bonds per nm², for the two new faces together.", "The slab is bare and stoichiometric. A learned potential (PET-OMat, with Tb for Gd) chose its cut and starting positions, from which r²SCAN relaxed it. A reconstruction may have been missed, and no other thickness was tried.", "The remaining notes are on the crystal's structure and ground state.", "r²SCAN can choose the wrong magnetic order in a metal."], "structure": {"origin_choice": 2, "cell": {"a": 7.523}, "sites": [["Gd", "8a", 0.125, 0.125, 0.125], ["Rh", "16d", 0.5, 0.5, 0.5]], "relaxed_in": "r²SCAN", "starting_structure": "a calculated one from the Materials Project", "slab": {"atoms": 60, "thickness_A": 11.3, "surface_cell": {"a": 5.32, "b": 17.64, "gamma": 90.0}}}, "values": {"surface_energy_J_per_m2": 1.86, "work_function_eV": 3.75, "tensile_surface_stress_averaged_over_directions_N_per_m": 2.3, "outer_atoms_move_out_from_slab_middle_A": {"Rh": -0.29}, "moment_within_spheres_of_topmost_atoms_μB": {"Gd": 7.13}, "their_moment_within_spheres_in_the_crystal_μB": {"Gd": 7.13}}, "ground_state": {"method": "r²SCAN", "program": "dft", "energy_above_hull_meV_per_atom": 0, "magnetic_order": "ferromagnetic"}, "notes_on_the_results": {"notes": ["Another cut of this face gives 1.87 J/m², as the mean of its two sides."]}, "run_times": {"this_property": ["The learned potential PET-OMat, first guess at the structure, which DFT may not use (6 atoms): 8 s on 4 vCPUs (AMD EPYC).", "The learned potential PET-OMat, screening and relaxations of candidate slabs, 3 runs (at most 96 atoms): from 52 s (1 face) to 91 s (7 faces) on 16 vCPUs (AMD EPYC), summing to 3.4 min.", "r²SCAN relaxation in a fixed cell, 8 runs (spin-polarised, cell with vacuum): from 33 s (18 atoms, 49 k-points, 4 steps) to 4.1 min (60 atoms, 21 k-points, 5 steps) on 16 vCPUs (AMD EPYC), summing to 18 min.", "r²SCAN single point, 12 runs (spin-polarised): from 39 s (18 atoms, 121 k-points, cell with vacuum) to 5.7 min (60 atoms, 44 k-points, cell with vacuum) on 16 vCPUs (AMD EPYC), summing to 34 min.", "r²SCAN single point, 3 runs (6 atoms, spin-polarised): from 1.7 min (1,815 k-points) to 3.0 min (1,914 k-points) on 4 vCPUs (AMD EPYC), summing to 6.8 min.", "Together these used 15 vCPU-hours.", "These runs were for 8 cuts of its faces together."]}}